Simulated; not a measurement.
{"fragment": "SiH3", "formula": "SiH3", "covered_by": "F*, 18 in the cell, or 14.5 a nm²", "face": "tetragonal MoSi₂(112)", "about": "Part of a network of reactions for the thermal atomic layer deposition of MoSi2 on itself. The slab was cut from the crystal at rev-vdW-DF2's lattice (a = 3.215, c = 7.867 Å), and is 8.3 Å thick, with its lowest 57% of atoms held and Si outermost. In rev-vdW-DF2 it had the lowest surface energy of 19 endings of 9 low-index faces that aren't polar, each in its smallest cell, at chemical potentials midway between those of the film's equilibria with its two neighbouring solids. In rev-vdW-DF2's tests of this slab with Cl, CO and an adatom, a finer k-mesh than the energies' moved an energy of adsorption by up to 0.02 eV (1.8%), a wider cell (where the site was the same) by 0.03 eV (2.3%), and more held layers by 0.09 eV (7.4%), where the percentages are of those energies' mean size. Its outer atoms shift off their symmetric places, in patterns that lie within 0.02 eV a cell of one another. The film is taken to be this form of the crystal, though it may grow in another, or be amorphous.", "method": "Plane-wave PAW DFT in our DFT code. rev-vdW-DF2 made the structures and vibrations, from starts that learned potentials proposed, and r²SCAN+rVV10, optB88-vdW and RPBE are single points on those structures. optB88-vdW is close kin to rev-vdW-DF2, so their agreement shows little. RPBE has no dispersion, so it binds large fragments too weakly, to the slab and to each other. A star marks what is adsorbed. Energies are electronic, with no zero-point energy unless they say so. PET-MAD ran with D3 dispersion. The slab is Mo24Si60, with its lowest 48 atoms held, in a cell of 1.24 nm² by 25 Å, with a dipole correction. Its k-mesh is 2×2 shifted for structures and 3×3 for energies, which are extrapolated from a Gaussian smearing of 0.2 eV. Each energy had a search for lower electronic states. rev-vdW-DF2's also tested for a magnet, and the other methods have spin only where it found one. In a bond or a structure the slab's atoms are marked (s) and the layer's (l), and z is from the slab's highest atom under the layer alone. Atoms count as bonded within 1.22 times the sum of their covalent radii plus 0.1 Å, and hollows of different stacking aren't told apart. Wavenumbers are with the slab held still, so by the reduced mass the stretch of a bond to one of its atoms is too low, by up to about half where that atom is much the lighter. The layer is held still too, so the stretch of a heavy atom's bond to one of its light atoms can be several times too low. The layer's copies are spectators, and whatever the equation names is added to them. Every structure has that same count, which stay whole on the slab but are arranged anew, and its energy is taken against the layer alone, as its own search arranged it, which needn't be the lowest way. What is added can squeeze the spectators into the rest of a small cell, which can cost more than on a wide face at this coverage. Only a metal atom that is added, bare or in a complex, may bond to spectators, and not if one of its ligands is their like. Any other bond to one counts as another species, and so as another step. Whether such a layer would form, or last at a process's temperature, isn't tested here.", "the_layer_alone_in_rev-vdW-DF2": {"copies_by_their_bonds": {"F to 1 Si": 13, "F to 1 Mo and 1 Si": 3, "F to 2 Si": 2}, "it_rebuilds_the_face": "It moves atoms of the slab by up to about 1.5 Å."}, "known_errors": ["Against 9 binding energies of H, O and small molecules on Ru, Rh and Ir, derived from measurements, the mean absolute error was 0.33 eV (29% of the mean size) in rev-vdW-DF2, 0.49 (43%) in r²SCAN+rVV10, 0.33 (29%) in optB88-vdW and 0.29 (25%) in RPBE. In rev-vdW-DF2, all of them were too strong. RPBE's error is mostly that of NH₃ and two alkanes, which it binds too weakly or not at all. In rev-vdW-DF2, 7 differences between them of over 0.2 eV (0.61 on average) were 25% off, and 100% had the right sign. So rev-vdW-DF2 missed our pass mark (0.2 eV and 25%, with differences under 50% off and 85% right in sign). Trends between faces are barely tested. No measured case had a halogen, a precursor or a large ligand, or was on Mo or a compound.", "That check is of clean faces. Among spectators only two values were checked, water's binding among O on Ru and CO's barrier to burning among O on Rh (with 0.44 of a layer, against the measured 0.5), and the mean absolute error was 0.18 eV (20% of the mean size) in rev-vdW-DF2, 0.33 (37%) in r²SCAN+rVV10, 0.18 (21%) in optB88-vdW and 0.27 (30%) in RPBE. These are too few for a pass.", "A lower arrangement may exist. A fragment that is no step's reactant has seldom had such a start.", "Of 161 random states and tops on covered faces, a search twice as long from another seed found one lower by over 0.1 eV for 29 (18%), by 1.12 eV at most, and only a higher one for 25. It found one for 1 of the 2 that had none.", "In 14 random cases with no spin in the narrower cells, VASP's r²SCAN+rVV10 gave the saddles' heights over their two ends within 0.008 eV of this program's on average (1.0% of their mean size), and 0.04 eV at worst."], "search": "The learned potential PET-MAD relaxed 56 starts, and then 32 changes to the lowest. Some were set aside, as one of the slab's atoms left its site (19 starts); it bonded to a spectator (4 starts); a spectator rose out of contact with the slab (2 starts); it broke up (1 start). Another learned potential relaxed the lowest again. DFT relaxed 4 of the proposed structures.", "reaction": "SiH4(g) → SiH3* + 0.5 H2(g)", "its_energy_eV": {"covered": {"rev-vdW-DF2": 0.11, "r²SCAN+rVV10": -0.05, "optB88-vdW": -0.03, "RPBE": 0.94, "range": "0.99 eV, 350% of their mean size (0.16 eV without RPBE)", "signs": "differ"}, "clean": {"rev-vdW-DF2": -0.78, "r²SCAN+rVV10": -0.85, "optB88-vdW": -0.8, "RPBE": -0.51}}, "rise_from_the_clean_face_eV": {"rev-vdW-DF2": 0.89, "r²SCAN+rVV10": 0.8, "optB88-vdW": 0.78, "RPBE": 1.46, "range": "0.68 eV, 69% of their mean size (0.11 eV without RPBE)", "signs": "agree"}, "in_rev-vdW-DF2": {"bonded": "Si to 1 Si", "bonded_on_the_clean_face": "Si to 1 Si", "bonds_to_the_slab_Å": {"Si1–Si(s)": [2.39]}, "own_bonds_Å": {"Si1–H2": 1.49, "Si1–H3": 1.49, "Si1–H4": 1.49}, "bader_charge_e": 0.32, "bader_charges_e": {"Si1": 2.16, "H2": -0.61, "H3": -0.62, "H4": -0.62}, "work_function_eV": {"the_layer_alone": 6.87, "with_it": 6.25}, "wavenumbers_cm-1": "91 124 139 272 498 515 824 896 911 2158 2190 2208", "to_the_nearest_spectators_Å": ["H3–F(l) 3.12", "Si1–F(l) 3.25", "Si1–F(l) 3.26"], "structure_Å": "Si1 0.00 0.00 1.88; H2 0.01 1.28 2.62; H3 -1.30 -0.72 2.03; H4 1.13 -0.87 2.31; Si(s) 0.19 0.37 -0.47; F(l) -2.58 -3.36 0.97; F(l) -2.68 1.76 1.33; F(l) 0.15 3.08 0.82"}, "doubts": ["Some of these results are doubtful; see the notes after them."], "notes_on_the_results": {"doubts": ["SiH3*, with the layer, moves an atom of the slab by about 1.49 Å, so it doesn't simply lie on the face as that was cut.", "In rev-vdW-DF2 1 of 4 starts of SiH3* didn't stay as they were. The lowest of those moved an atom of the surface by 2.2 Å, 0.02 eV below the given state, which may be short-lived."]}, "run_times": ["a search for a fragment's layers with the learned potential PET-MAD (113 atoms): 2,383 s on 16 vCPUs (AMD EPYC).", "anneals by molecular dynamics, and relaxations with a learned potential, and not DFT (102 atoms): 85 s on one shared H100.", "relaxations with a learned potential, and not DFT, 2 runs (102 to 106 atoms): 2 to 3 s each on one shared H100.", "rev-vdW-DF2 relaxation of a slab in our DFT code, 9 runs (102 to 106 atoms): 77 to 253 s each on 16 vCPUs (AMD EPYC, Intel Xeon).", "rev-vdW-DF2 single point on a slab in our DFT code, with a search for lower electronic states, 3 runs (102 to 106 atoms): 19 to 437 s each on 16 vCPUs (AMD EPYC).", "a search for a fragment's poses with the learned potential PET-MAD (88 atoms): 119 s on 16 vCPUs (AMD EPYC).", "a search for a fragment's poses among spectators with the learned potential PET-MAD (106 atoms): 525 s on 16 vCPUs (AMD EPYC).", "r²SCAN+rVV10 single point on a slab in our DFT code, with a search for lower electronic states, 2 runs (102 to 106 atoms): 132 to 220 s each on 16 vCPUs (AMD EPYC, Intel Xeon).", "optB88-vdW single point on a slab in our DFT code, with a search for lower electronic states, 2 runs (102 to 106 atoms): 37 to 44 s each on 16 vCPUs (AMD EPYC).", "RPBE single point on a slab in our DFT code, with a search for lower electronic states, 2 runs (102 to 106 atoms): 23 to 41 s each on 16 vCPUs (AMD EPYC).", "rev-vdW-DF2 force constants of an adsorbate by finite differences in our DFT code (106 atoms): 320 s on 16 vCPUs (AMD EPYC)."]}